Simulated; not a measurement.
{"formula": "MgCdS2", "space_group": "R3m", "property": "dielectric response", "method": {"name": "r²SCAN perturbation theory, at 0 K", "program": "dft", "known_error": "In our tests against measurements, in r²SCAN, electronic permittivities of main-group and closed-shell compounds were typically 4% too high (65 crystals), and static ones under 20 were 4% off (85, mostly measured at room temperature)."}, "notes": ["The indices and the reflectance, at normal incidence, hold well below the gap and above the vibrations, and the polarisability is by Clausius and Mossotti's relation. A single permittivity is a mean over directions, and the single index and the reflectance follow from the mean electronic permittivity. The principal indices are listed lowest first, and the birefringence is their spread.", "Tensors have x along a and y in the plane of a and b, and a Born tensor is that of the atom at its site's listed position, with a row for each direction of the field. An element's sites are numbered in the structure's order.", "The listed frequencies are harmonic, at Γ and transverse, with each degenerate set given once. Stability away from Γ wasn't calculated.", "The static permittivity is for a cell that keeps its shape, so it leaves out any part from a piezoelectric strain.", "The remaining notes are on the crystal's structure and ground state.", "The gap in r²SCAN is typically 20 to 30% too narrow, by our tests."], "structure": {"cell": {"a": 4.082, "c": 19.971}, "sites": [["Mg", "3a", 0, 0, 0], ["Cd", "3a", 0, 0, 0.4981], ["S", "3a", 0, 0, 0.3707], ["S", "3a", 0, 0, 0.8775]], "relaxed_in": "r²SCAN", "starting_structure": "a calculated one from the Alexandria database"}, "values": {"static_permittivity": 7.48, "electronic_permittivity": 4.53, "ionic_permittivity": 2.95, "refractive_index": 2.13, "principal_refractive_indices": [2.122, 2.131, 2.131], "birefringence": 0.009, "reflectance_below_the_gap": 0.13, "electronic_polarisability_Å3_per_formula_unit": 12.4, "static_permittivity_tensor": [[7.53, 0, 0], [0, 7.53, 0], [0, 0, 7.39]], "electronic_permittivity_tensor": [[4.54, 0, 0], [0, 4.54, 0], [0, 0, 4.5]], "born_charges_e": [{"site": "Mg", "mean": 1.95, "tensor": [[1.89, 0, 0], [0, 1.89, 0], [0, 0, 2.08]]}, {"site": "Cd", "mean": 2.08, "tensor": [[2.14, 0, 0], [0, 2.14, 0], [0, 0, 1.96]]}, {"site": "S1", "mean": -1.94, "tensor": [[-1.9, 0, 0], [0, -1.9, 0], [0, 0, -2.03]]}, {"site": "S2", "mean": -2.09, "tensor": [[-2.13, 0, 0], [0, -2.13, 0], [0, 0, -2.01]]}], "infrared_active_frequencies_cm-1": [63, 192, 245, 283, 325, 337], "permittivity_that_each_adds": [0.09, 0.26, 1.08, 0.3, 0.81, 0.41], "other_optical_frequencies_cm-1": [], "highest_polar_longitudinal_frequency_cm-1": 395}, "ground_state": {"method": "r²SCAN", "program": "dft", "energy_above_hull_meV_per_atom": 20, "magnetic_order": "none"}, "notes_on_the_results": {"notes": ["Of the 2.95 that the ions add to the mean permittivity, 1.08 comes from the vibration at 245 cm⁻¹ (kinetic energy 81% S and 19% Cd), 0.81 from that at 325 cm⁻¹ (56% Mg and 44% S) and 0.41 from that at 337 cm⁻¹ (57% Mg and 43% S). The lowest vibration that adds 0.1 or more is at 192 cm⁻¹ (42% Cd, 39% S and 19% Mg), and adds 0.26. The polar vibrations' mean frequency, weighted by what each adds and taken over inverse squares, is 267 cm⁻¹. That leaves out those under 192 cm⁻¹, which together add only 0.09.", "The lowest optical vibration's kinetic energy is 43% S, 32% Mg and 26% Cd, and the highest one's 57% Mg and 43% S."]}, "run_times": {"this_property": ["r²SCAN DFPT Γ-point phonons, permittivity and Born charges with their ground state (4 atoms, 196 k-points, further k-points of its own for the field's response): 41 s on 4 vCPUs (AMD EPYC)."]}}